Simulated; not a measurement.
{"formula": "Ag3Bi3ZrSe8", "space_group": "R-3m", "property": "band gap", "method": {"name": "HSE06, without phonons or spin–orbit coupling, but for the values that name the coupling", "program": "dft", "known_error": "In our tests on 56 compounds of Tl, Pb or Bi, HSE06 without spin–orbit coupling missed the measured gap by 0.5 eV on average, and was usually too wide."}, "notes": ["The change that spin–orbit coupling makes to the gap is from HSE06 made self-consistent with it.", "In our tests on 16 gaps under 4 eV, HSE06 with the coupling was 0.2 eV narrower than measured on average, and it can be 1 eV narrower in an ionic crystal.", "Coordinates of k are in the reciprocal axes of the conventional cell."], "values": {"band_gap_eV": 0.95, "gap_type": "indirect", "valence_top_at": "zone-boundary point k = (0, 0.5, 1)", "conduction_bottom_at": "zone-boundary point k = (0.5, 0, 0.5)", "least_direct_gap_eV": 1.59, "least_direct_gap_at": "zone-boundary point k = (0, 0.5, 1)", "band_gap_with_spin_orbit_eV": 0.57, "least_direct_gap_with_spin_orbit_eV": 1.11}, "structure": {"cell": {"a": 8.234, "c": 19.555}, "sites": [["Ag", "9d", 0.5, 0, 0.5], ["Bi", "9e", 0.5, 0, 0], ["Zr", "3a", 0, 0, 0], ["Se", "6c", 0, 0, 0.2441], ["Se", "18h", 0.156, 0.844, 0.0812]], "relaxed_in": "r²SCAN+rVV10", "starting_structure": "a calculated one from the Alexandria database"}, "ground_state": {"method": "r²SCAN+rVV10", "program": "dft", "energy_above_hull_meV_per_atom": 25, "band_gap_eV": 0.67, "band_gap_with_spin_orbit_eV": 0.37, "magnetic_order": "none"}, "run_times": {"this_property": ["HSE06 single point with band energies (15 atoms, 50 k-points, bands at 3 k-points): 53 s on 16 vCPUs (AMD EPYC).", "HSE06 single point, 2 runs (15 atoms): 13 s (2×2×2 k-mesh) and 33 s (50 k-points) on 16 vCPUs (AMD EPYC).", "HSE06+SOC single point (15 atoms, 2×2×2 k-mesh): 66 s on 16 vCPUs (AMD EPYC).", "Together these used 44 vCPU-minutes."]}}